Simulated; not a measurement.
{"material": "anatase TiO₂ with 1 Nd for Ti and 1 F for O in 8 formula units, in the lowest arrangement found, stress-free", "wanted": "its permittivity, soft modes and gap, as a capacitor's dielectric", "series": ["anatase TiO₂ with 1 M for Ti and 1 F for O in 8 formula units, in the lowest arrangement found, stress-free: M changes", "anatase TiO₂ with 1 Nd for Ti in 8 formula units, made neutral, in the lowest arrangement found, stress-free: what makes it neutral changes", "anatase TiO₂ with n times 1 Nd for Ti and 1 F for O, in the lowest arrangement found, stress-free: the share changes"], "method": "Plane-wave PAW DFT in VASP 6.6.1 (a patched build, r10), at 0 K and without spin, in a neutral periodic cell, Ti₇NdO₁₅F. It has a cutoff of 600 eV, mostly the GW potentials, a correction for Pulay stress, and 8 k-points, moved a quarter of a step off Γ. The 4f shell of Nd is held in the core. The learned potential PET-MAD relaxed all 5 distinct arrangements of the added and missing atoms. It then searched for distortions from 184 shaken starts, and PBEsol relaxed its lowest minimum. The arrangements had two searches, of which the second and longer favoured symmetric ones, and replaced the first only if PBEsol put it 3 meV per formula unit lower. Each functional relaxed the atoms and the lattice itself, and went on downhill wherever a vibration at Γ was unstable, alone or with a strain, whose stiffness was taken from the learned potential. So only distortions with this cell's period were tried. Force constants are by central differences: along all 69 directions in PBEsol, and along the soft and polar ones (15 in r²SCAN+rVV10 and 19 in the LDA) in the others, with PBEsol's between the rest. Optical permittivities and Born charges are by perturbation theory, which VASP doesn't have for meta-GGAs. So each permittivity that is labelled r²SCAN+rVV10 has that functional's structure and forces, but PBEsol's optical part and Born charges on that structure. For fields of 1 MV/cm, the atoms are relaxed at fixed strain under the field's forces on their zero-field Born charges, with the symmetry that the field leaves. Gaps are on a finer mesh through Γ. A hybrid's is for the r²SCAN+rVV10 structure, as PBEsol's gap there plus the hybrid's change from it on a coarse mesh. The dielectric-dependent hybrid is PBE0 with its share of exact exchange set to 1 over PBEsol's mean optical permittivity there.", "definitions": "Permittivities are relative and at fixed strain, for one domain with classical ions at 0 K, and have no part from moving walls, hopping defects or carriers. a, b and c are the conventional axes of the ideal anatase structure, as this cell deforms them. Where it shears them, values along a, b and c are along the three perpendicular directions that lie nearest to them. A mean is a third of the trace. A numerical range is for every force constant being 0.1 eV/Å² stiffer or softer, and a permittivity is given as over a value where a direction that carries a dipole is too flat to resolve. The permittivity between two fields is the change in electric displacement over the change in field, each applied to the relaxed cell. An axis's soft mode is the lowest transverse vibration that gives at least a tenth of the ions' permittivity along it, or else the one that gives most. Where several give about a tenth, a slight change in the forces can change which that is. A negative frequency is an imaginary one. A polar distortion is one that allows a polarisation which the ions on their ideal sites wouldn't, and may be only a dopant's off-centring. Shifts are from the nearest ideal sites, less the anions' mean shift. Their polarisation has no part from the electrons, and includes that of the atoms that move around a dopant or vacancy, which isn't ferroelectricity. Space groups hold within 0.012 Å, and coordinations are Hoppe's effective ones. A cell's framework is the bonds of the cations on Ti's sites, up to 1.3 times each one's mean length. The cell counts as its phase while it keeps most of the ideal framework's bonds, gains few others, and keeps roughly its shape, so it may be tilted, distorted, or rebuilt around a dopant.", "known_errors": ["Against measurements, where the first method is judged by marks that were set beforehand. In these checks alone, a cell with any polar distortion counts as having a 1/ε of 0, since none of the measured crystals is ferroelectric.", "1/ε of rutile, anatase, SnO₂ and GeO₂ at room temperature, in r²SCAN+rVV10, PBEsol and the LDA: 7 values are off by a mean 27%, 31% and 21%, or with signs −23%, −31% and −19% (mark 20%). That misses.", "1/ε of rutile, titanates and BaZrO₃ under 50 K, in r²SCAN+rVV10, PBEsol and the LDA: 6 values are off by a mean 32%, 49% and 31%, or with signs −27%, −49% and −2.7% (mark 20%). That misses.", "1/ε between undoped oxides or their axes, in r²SCAN+rVV10, PBEsol and the LDA: 20 changes are off by 23%, 24% and 26% of their mean size (mark 50%); the sign is right in 20, 20 and 20 of 20 (mark 80%). That passes. Scored again afterwards, with each polar cell's own permittivity: 20 changes are off by 24%, 26% and 26% of their mean size; the sign is right in 20, 19 and 20 of 20.", "1/ε with doping or alloying, in rutile, perovskites and MgO, where Al in rutile has only a sign, in r²SCAN+rVV10, PBEsol and the LDA: 7 changes are off by 132%, 122% and 136% of their mean size (mark 50%); the sign is right in 8, 5 and 7 of 10 (mark 80%). That misses. Scored again afterwards, with each polar cell's own permittivity: 7 changes are off by 62%, 72% and 63% of their mean size; the sign is right in 8, 6 and 7 of 10.", "SrTiO₃'s permittivity between ±1 MV/cm at room temperature, from a fit that is probably extrapolated, and which of two directions in rutile a field lowers more, in r²SCAN+rVV10, PBEsol and the LDA: 1 value is off by 39%, 54% and 17%, or with signs 39%, 54% and 17% (mark 30%); the sign is right in 1, 1 and 1 of 1 (mark 100%). That misses.", "Undoped oxides' soft modes at room temperature, in r²SCAN+rVV10, PBEsol and the LDA: 11 values are off by a mean 17%, 27% and 15%, or with signs −14%, −27% and −9% (mark 15%). That misses.", "Undoped oxides' lattice constants at room temperature, in r²SCAN+rVV10, PBEsol and the LDA: 12 values are off by a mean 0.2%, 0.3% and 1.2%, or with signs −0.2%, −0.3% and −1.2% (mark 0.5%). That passes.", "Undoped oxides' optical permittivity, which for the first method is PBEsol's on its structure, in r²SCAN+rVV10, PBEsol and the LDA: 7 values are off by a mean 15%, 16% and 15%, or with signs 15%, 16% and 15% (mark 10%). That misses.", "Undoped oxides' gaps, mostly optical ones, in HSE06, the dielectric-dependent hybrid, r²SCAN+rVV10, PBEsol and the LDA: 18 values are off by a mean 8%, 6%, 29%, 42% and 40%, or with signs −2.6%, 3.0%, −29%, −42% and −40% (mark 10%); 11 changes are off by 38%, 20%, 38%, 48% and 43% of their mean size (mark 50%); the sign is right in 10, 11, 10, 9 and 10 of 11 (mark 80%). That passes.", "A ferroelectric cell's permittivity is that of one frozen domain. So a dopant or strain that makes it more polar can lower it here, and yet raise it at room temperature, by bringing the Curie point nearer. No such permittivity has a check against measurements.", "A finer k-mesh moved a soft mode's force constant by up to 0.1 eV/Å² in rutile, anatase and SrTiO₃, which is about 3% of a permittivity of 100, and 30% of one of 1,000. Equivalent axes can differ by as much. Four cases were repeated whole on finer meshes, which moved their gaps by under 1%.", "In the first 63 repeats in Quantum ESPRESSO, with other potentials, PBEsol's 1/ε differed by a median 3%. Soft crystals differed more: KTaO₃'s permittivity was about 330 here and 2,500 there, and BaO's 109 and 75.", "A doped cell is one arrangement, and not an average over them. So the arrangement, and the cell's shape, can decide the sign of a change, and of a trend with the share.", "The learned potential slightly favours polar forms. Of the first 135 cells that were searched again from another seed, two ended lower, by 1 and 4 meV per formula unit. "], "doubts": ["Some of these results are doubtful; see the notes after them."], "principal_static_permittivities": {"r²SCAN+rVV10": [24.7, 35.5, 193], "LDA": [23.7, 32.4, 80.5]}, "optical_permittivity_along_a_b_c": {"LDA": [5.75, 6.28, 5.73]}, "its_share_of_the_ions'_permittivity": {"r²SCAN+rVV10": [0.1, 0.39, 0.16], "LDA": [0.34, 0.2, 0.12]}, "gap_eV": {"r²SCAN+rVV10": 2.58, "LDA": 2.16, "HSE06": 3.73, "dielectric-dependent hybrid": 3.73}, "dielectric-dependent_hybrid's_share_of_exact_exchange": 0.17, "space_group": {"r²SCAN+rVV10": "Cm, with a polar distortion", "PBEsol": "Cm, with a polar distortion", "LDA": "Cm, with a polar distortion"}, "a_b_c_A": {"r²SCAN+rVV10": [3.769, 3.784, 10.283], "LDA": [3.739, 3.755, 10.176]}, "angles_deg": {"r²SCAN+rVV10": [90.0, 91.6, 90.0], "LDA": [90.0, 91.4, 90.0]}, "volume_per_formula_unit_A3": {"r²SCAN+rVV10": 36.65, "LDA": 35.71}, "polarisation_of_the_ions'_shifts_by_formal_charges_uC_per_cm2": {"r²SCAN+rVV10": 6.3, "LDA": 6.9}, "what_explains_them_in_r²SCAN+rVV10": {"by_element": {"Ti": {"shortest_bond_A": 1.835, "coordination": 5.8, "largest_shift_A": 0.32}, "Nd": {"shortest_bond_A": 2.22, "coordination": 5.7, "largest_shift_A": 0.1}, "O": {"largest_shift_A": 0.6}, "F": {"largest_shift_A": 0.81}}, "framework's_bonds": {"ideal": 48, "lost": 1, "new": 0}, "valence_edge": {"elements'_shares": {"O": 0.95}}, "conduction_edge": {"elements'_shares": {"Ti": 0.98}}}, "changes": {"from": "anatase TiO₂, stress-free", "the permittivity between fields of ±1 MV/cm along the most polarisable axis": {"r²SCAN+rVV10": 46.7, "LDA": 22.1, "methods_agree_on_the_sign": "yes"}, "the gap, in eV": {"r²SCAN+rVV10": 0.03, "LDA": 0.05, "HSE06": 0.04, "dielectric-dependent hybrid": 0.23, "methods_agree_on_the_sign": "too close to tell"}}, "r²SCAN+rVV10_structure": {"cell_A": [[3.768, 3.784, -0.053], [3.768, -3.784, -0.053], [0.134, 0.0, -10.282]], "fractional_positions": {"Ti": "0.9911 0.4970 0.4990; 0.4970 0.9911 0.4990; 0.2450 0.2450 0.2723; 0.2369 0.7363 0.7317; 0.7363 0.2369 0.7317; 0.7614 0.7614 0.2651; 0.5105 0.5105 0.9711", "Nd": "0.0136 0.0136 0.9996", "O": "0.0026 0.5033 0.3020; 0.9772 0.4942 0.6875; 0.9736 0.9736 0.7670; 0.5033 0.0026 0.3020; 0.3118 0.3118 0.0782; 0.2241 0.2241 0.4593; 0.4942 0.9772 0.6875; 0.0061 0.0061 0.2281; 0.2607 0.7238 0.5377; 0.3203 0.7831 0.9166; 0.4460 0.4460 0.7806; 0.7238 0.2607 0.5377; 0.7134 0.7134 0.0821; 0.7658 0.7658 0.4590; 0.7831 0.3203 0.9166", "F": "0.5023 0.5023 0.2884"}}, "notes_on_the_results": {"doubts": ["In r²SCAN+rVV10, PBEsol and the LDA a vibration that carries a dipole is so soft that the static permittivity along b (the most polarisable axis in PBEsol) is uncertain by more than 20%.", "The functionals differ more than twofold on the static permittivity along b (the most polarisable axis in PBEsol).", "In r²SCAN+rVV10, PBEsol and the LDA the cell is polar, so its permittivity may be a frozen ferroelectric's, and far from that at room temperature.", "In r²SCAN+rVV10 a vibration is so flat that the space group, and the directions of any tilts or polarisation, aren't settled."]}, "run_times": ["a search with the learned potential PET-MAD (24 atoms): 186 s on 16 vCPUs (AMD EPYC).", "a search with the learned potential PET-MAD (24 atoms): 267 s on 32 vCPUs (AMD EPYC).", "PBEsol relaxation in VASP, 2 runs (24 atoms): 210 to 246 s each on 16 vCPUs (AMD EPYC, Intel Xeon).", "PBEsol forces on displaced atoms in VASP, 4 runs (24 atoms): 1,028 to 1,365 s each on 16 vCPUs (AMD EPYC, Intel Xeon).", "r²SCAN+rVV10 relaxation in VASP (24 atoms): 862 s on 16 vCPUs (AMD EPYC).", "PBEsol permittivity and Born charges by perturbation theory in VASP, 2 runs (24 atoms): 740 to 750 s each on 16 vCPUs (AMD EPYC).", "r²SCAN+rVV10 forces on displaced atoms in VASP, 3 runs (24 atoms): 610 to 1,555 s each on 16 vCPUs (AMD EPYC).", "r²SCAN+rVV10 relaxation under constant forces in VASP, 2 runs (24 atoms): 615 to 1,217 s each on 16 vCPUs (AMD EPYC).", "r²SCAN+rVV10 levels on a fine mesh in VASP (24 atoms): 659 s on 16 vCPUs (AMD EPYC).", "PBEsol relaxation under constant forces in VASP (24 atoms): 426 s on 16 vCPUs (AMD EPYC).", "PBEsol levels on a fine mesh in VASP, 2 runs (24 atoms): 199 to 323 s each on 16 vCPUs (AMD EPYC, Intel Xeon).", "LDA relaxation in VASP (24 atoms): 205 s on 16 vCPUs (AMD EPYC).", "LDA forces on displaced atoms in VASP, 3 runs (24 atoms): 89 to 806 s each on 16 vCPUs (AMD EPYC).", "LDA permittivity and Born charges by perturbation theory in VASP (24 atoms): 604 s on 16 vCPUs (Intel Xeon).", "LDA relaxation under constant forces in VASP (24 atoms): 215 s on 16 vCPUs (AMD EPYC).", "LDA levels on a fine mesh in VASP (24 atoms): 195 s on 16 vCPUs (Intel Xeon).", "HSE06 single point in VASP (24 atoms): 456 s on 32 vCPUs (Intel Xeon).", "dielectric-dependent hybrid single point in VASP (24 atoms): 596 s on 32 vCPUs (AMD EPYC)."]}